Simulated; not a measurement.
{"formula": "HfPt2Zn", "space_group": "Pmmn", "property": "relaxed structure and formation energy", "method": {"name": "r²SCAN", "program": "our DFT code", "known_error": "On alloys and other crystals with few anions or none in our tests, it missed measured formation enthalpies by 0.05 eV per atom and volumes by 1.5% on average. Its competing phases and elements may have used any of our builds. Put on one zero, their energies agreed within 0.13 meV per atom in nine of ten, but about one magnetic run in fifty ended in another state."}, "notes": ["A learned potential took the relaxation's first steps, and DFT finished it. No distortion of lower symmetry was looked for, except any that an order of spins or orbitals brings, so the crystal may be unstable against one.", "The values with spin–orbit coupling rest on a further run, with no atom moved. All the others leave it out. In our tests on six compounds, our DFT code and VASP differed by 0.01 eV per atom on average in the coupling's effect on the formation energy.", "The hull is built from a list of measured and predicted phases of these elements, in the same method. Most of those were relaxed by a learned potential and then loosely by DFT, which in a few left the potential's cell as it was.", "In our tests the cohesive energies of 22 transition metals missed by 0.4 eV per atom on average, and a compound carries its elements' errors in proportion.", "The states at the Fermi level are averaged over about 0.1 eV.", "The formation energy is relative to hcp Hf, fcc Pt and hcp Zn."], "values": {"formation_energy_eV_per_atom": -0.991, "energy_above_hull_meV_per_atom": 0, "cohesive_energy_eV_per_atom": 5.79, "band_gap_eV": 0.0, "states_at_fermi_level_per_eV_per_atom": 0.3, "unenhanced_sommerfeld_coefficient_mJ_per_K2_per_mol_of_atoms": 0.72, "density_g_per_cm3": 16.49, "volume_Å3_per_atom": 15.96, "magnetic_order": "none", "formation_energy_with_spin_orbit_eV_per_atom": -0.973, "band_gap_with_spin_orbit_eV": 0.0, "states_at_fermi_level_with_spin_orbit_per_eV_per_atom": 0.31, "dimensions_of_bonding": 3, "is_polar": false, "nearest_neighbours_Å": {"Hf–Pt": 2.73, "Pt–Zn": 2.73}, "neighbours": {"Hf": "8 Pt (2 at 2.73, 4 at 2.82 and 2 at 2.86 Å) and 4 Zn (2 at 2.84 and 2 at 2.94 Å) [anticuboctahedron]", "Pt": "4 Zn (1 at 2.73, 2 at 2.79 and 1 at 2.86 Å), 4 Hf (1 at 2.73, 2 at 2.82 and 1 at 2.86 Å) and 4 Pt (1 at 2.83, 1 at 2.84 and 2 at 2.94 Å) [anticuboctahedron]", "Zn": "8 Pt (2 at 2.73, 4 at 2.79 and 2 at 2.86 Å) and 4 Hf (2 at 2.84 and 2 at 2.94 Å) [anticuboctahedron]"}, "lowest_mixture_of_other_formulas": [{"formula": "Hf2Pt3Zn", "space_group": "P4mm", "share_of_atoms": 0.663, "formation_energy_eV_per_atom": -1.046, "structure_is_from": "OQMD"}, {"formula": "Pt7Zn12", "space_group": "Pbam", "share_of_atoms": 0.221, "formation_energy_eV_per_atom": -0.542, "structure_is_from": "the Materials Project"}, {"formula": "HfPt3", "space_group": "P6_3/mmc", "share_of_atoms": 0.116, "formation_energy_eV_per_atom": -1.15, "structure_is_from": "the Materials Project"}], "energy_above_that_mixture_meV_per_atom": -44}, "structure": {"origin_choice": 2, "cell": {"a": 4.668, "b": 5.672, "c": 4.822}, "sites": [["Hf", "2a", 0.25, 0.25, 0.1706], ["Pt", "4e", 0.25, 0.5004, 0.6859], ["Zn", "2b", 0.25, 0.75, 0.2013]], "relaxed_in": "r²SCAN", "before_relaxation": {"source": "a calculated one from the Open Quantum Materials Database", "space_group": "Pmmn", "origin_choice": 2, "cell": {"a": 4.703, "b": 5.713, "c": 4.849}, "sites": [["Hf", "2a", 0.25, 0.25, 0.1701], ["Pt", "4e", 0.25, 0.5008, 0.6861], ["Zn", "2b", 0.25, 0.75, 0.1984]]}}, "notes_on_the_results": {"notes": ["Learned potentials relaxed some other structures of this formula and put them higher, and DFT didn't calculate them. The nearest is in space group Fm-3m, and is estimated to lie about 65 meV per atom higher.", "The relaxed crystal is itself among the listed phases, one from OQMD.", "No lower state came from starting with parallel spins."]}, "run_times": {"relaxation_and_ground_state": ["The learned potential PET-MAD, first guess at the structure, which DFT may not use (8 atoms): 14 s on 4 vCPUs (AMD EPYC).", "Our DFT code, r²SCAN single point, 5 runs (8 atoms): from 11 s (240 k-points, light settings) to 21 s (720 k-points) on 4 vCPUs (AMD EPYC), summing to 81 s.", "Our DFT code, r²SCAN relaxation (8 atoms, 300 k-points, 5 steps): 9 s on 16 vCPUs (AMD EPYC).", "Our DFT code, r²SCAN single point with band energies (8 atoms, 360 k-points, bands at 300 k-points): 11 s on 16 vCPUs (AMD EPYC).", "Our DFT code, r²SCAN single point with density of states (8 atoms, 180 k-points, 1,440-point k-mesh for the density of states): 8 s on 16 vCPUs (AMD EPYC).", "Our DFT code, r²SCAN+SOC single point with density of states (8 atoms, 180 k-points, 1,440-point k-mesh for the density of states): 39 s on 16 vCPUs (AMD EPYC).", "Together these used 24 vCPU-minutes."]}}